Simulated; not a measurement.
{"subject": "Diffusion of Ge in place of Si, with one Si vacancy, along the (112)[1-10] symmetric tilt boundary of MoSi2 (C11b)", "series": ["Vacancies, alone or with a guest, diffusing along the (112)[1-10] symmetric tilt boundary of MoSi2 (C11b), in which the moving element changes", "Diffusion of Ge in place of Si, with one Si vacancy, along grain boundaries of MoSi2 (C11b), in which the boundary changes"], "method": "Plane-wave PAW r²SCAN, at a cutoff of 450 eV, with no spin–orbit coupling, zero-point energy, tunnelling or entropy. The periodic cell has 168 sites and one defect, 9.1 Å from its images. Its size is fixed, as are the atoms at its second boundary, 14.1 Å away. The perfect crystal's cell has 81 sites, and meshes that are about as dense. A learned potential proposed the defect's forms and the hops between them, some of several atoms at once, within about 4.5 Å of the boundary. An optimiser of ours then relaxed on r²SCAN's forces the forms that might be lowest, and the forms and saddles of the lowest routes, aiming at 0.03 eV/Å, on 5 k-points and with a Gaussian smearing of 0.25 eV. Those runs had no spin. It passed by those of the host's hops that the potential, corrected by the case's DFT results, put about 0.3 eV or more under their route's top. Hops in which atoms pass from site to site in a ring round the cell, or that take an antisite about half its width from the rest of the defect, were left out. Each relaxed hop was traced from end to end, in steps that move no atom by more than about 1 Å, so a short one may have no points but its ends and its top. No frequencies were calculated. Each energy is a single point on 24 k-points, with a search for lower electronic states, extrapolated from a smearing of 0.15 eV. There the program solves a few k-points and interpolates to the rest, and the search's trials take a coarser mesh. The other methods are such single points on r²SCAN's deciding structures, on 24 k-points, scaled to their own volume of MoSi2: PBEsol (300 eV, lengths × 0.9978) and RPBE (300 eV, lengths × 1.0101). Lengths, charges and moments are r²SCAN's. A route is a chain of hops that carries Ge on without end, at least partly along the named direction, and its migration barrier is its highest point over that defect's lowest form. A guest and its vacancy or extra atom travel together, within about half the cell's width, so routes on which they part are left out. Of the host's atoms only Si was sent from site to site, so forms and routes with antisites weren't sought, though any that turned up count. They could raise or lower the barrier. Each migration barrier counts from the lowest state in its own cell, so where the boundary binds the mover it can have a higher one than the crystal and still carry more.", "known_errors": "In random cases without a gap, a second search, twice as hard and on another potential, changed the easiest direction's value by 0.03 eV on average (2% of the mean value), and by over 0.1 eV in 4 of 32, and the other direction's by 0.02 eV on average (1% of the mean value), and by over 0.1 eV in 3 of 32. In tests, mostly of metals' grain boundaries, a new search in a cell of about twice the area changed the easiest direction's value by 0.15 eV on average (8% of the mean value), and by over 0.1 eV in 7 of 12, and the other direction's by 0.13 eV on average (6% of the mean value), and by over 0.1 eV in 3 of 11. One ordered boundary or interface at 0 K isn't a real one, which is more disordered and has many routes. In MoSi2 and WSi2 a defect's energy can converge slowly with the cell's size. So a weak binding's sign may differ at a lower coverage. For Si sites at this twin the two cells' errors mostly cancel, so the perfect crystal's usual cell is kept. ", "lab_check": "Too few measurements could be compared to pass or fail our migration barriers in conducting compounds. The mean error of r²SCAN was 1.56 eV for 3 loosely measured activation energies of guests in films of TiN (205% of their size, with all of ours too high). Such measurements disagree widely, and a film may have open gaps between its grains.", "clean_boundary": {"method": "r²SCAN", "crystal": "C11b", "disorientation_deg": 60.05, "energy_J_m2": 1.623, "excess_volume_A": 0.39, "work_of_separation_J_m2": 3.45, "roomiest_hole_radius_A": 2.3, "roomiest_hole_radius_in_the_bulk_A": 1.73, "repeat_in_coincidence_cells": 1, "found_by": "A search of 1,605 trials on interatomic potentials, ranked by the learned PET-MAD, varied the grains' slide, the boundary's number of atoms and its repeat, at the crystal's composition. r²SCAN relaxed the lowest candidates, and this is the lowest of those that ended soundly, or the simplest that ties with it."}, "in_the_perfect_crystal": [{"defect": "Ge in place of Si, with one Si vacancy", "searched": {"PET-MAD": {"starts": 42, "forms": 11, "paths": 19}, "r²SCAN": {"forms": 3, "paths": 2, "further_tops_looked_at": 1}}, "forms": [{"form": "A", "Ge": {"neighbours_A": {"Mo": [2.6, 2.6, 2.6, 2.6, 2.76], "Si": [2.7, 2.7, 2.7, 2.7, 3.2, 3.2, 3.2, 3.2]}, "next_atom_beyond_those_A": 3.98, "Voronoi_volume_A3": 15.4, "from_the_nearest_Si_site_A": 0.14, "Bader_charge_e": -0.25}, "emptiest_Si_site_before_it_was_emptied": {"neighbours_A": {"Si": [2.58, 2.63, 2.63, 2.63, 2.63, 3.2, 3.2, 3.2, 3.2], "Mo": [2.6, 2.6, 2.6, 2.6, 2.62]}, "next_atom_beyond_those_A": 4.11, "Voronoi_volume_A3": 13.4}, "nearest_atom_to_that_site_now_A": 2.44, "Ge_to_that_A": 2.44, "over_the_lowest_form_eV": {"r²SCAN": 0.0}}, {"form": "B", "Ge": {"neighbours_A": {"Mo": [2.57, 2.61, 2.67, 2.68, 2.8], "Si": [2.6, 2.6, 2.67, 2.75, 3.01, 3.01, 3.32, 3.32]}, "next_atom_beyond_those_A": 4.05, "Voronoi_volume_A3": 15.3, "from_the_nearest_Si_site_A": 0.19, "Bader_charge_e": -0.16}, "emptiest_Si_site_before_it_was_emptied": {"neighbours_A": {"Si": [2.58, 2.63, 2.63, 2.63, 2.63, 3.2, 3.2, 3.2, 3.2], "Mo": [2.6, 2.6, 2.6, 2.6, 2.62]}, "next_atom_beyond_those_A": 4.11, "Voronoi_volume_A3": 13.4}, "nearest_atom_to_that_site_now_A": 2.44, "Ge_to_that_A": 2.44, "over_the_lowest_form_eV": {"r²SCAN": 0.05}}, {"form": "C", "Ge": {"neighbours_A": {"Si": [2.6, 2.6, 2.61, 2.67, 2.67, 3.2, 3.2, 3.32], "Mo": [2.61, 2.61, 2.64, 2.67, 2.67]}, "next_atom_beyond_those_A": 3.99, "Voronoi_volume_A3": 13.9, "from_the_nearest_Si_site_A": 0.07, "Bader_charge_e": -0.25}, "emptiest_Si_site_before_it_was_emptied": {"neighbours_A": {"Si": [2.58, 2.63, 2.63, 2.63, 2.63, 3.2, 3.2, 3.2, 3.2], "Mo": [2.6, 2.6, 2.6, 2.6, 2.62]}, "next_atom_beyond_those_A": 4.11, "Voronoi_volume_A3": 13.4}, "nearest_atom_to_that_site_now_A": 2.46, "Ge_to_that_A": 3.14, "over_the_lowest_form_eV": {"r²SCAN": 0.22}}], "main_hops": [{"hop": 1, "between_forms": ["B", "B"], "atoms_that_move_A": [["Ge", 2.25]], "Ge_at_the_top": {"neighbours_A": {"Mo": [2.39, 2.39], "Si": [2.62, 2.62, 2.65, 2.65]}, "next_atom_beyond_those_A": 3.21, "Voronoi_volume_A3": 16.9, "Bader_charge_e": -0.04}, "top_over_its_two_ends_eV": {"r²SCAN": [0.45, 0.45]}, "top_over_the_lowest_form_eV": {"r²SCAN": 0.5}}, {"hop": 2, "between_forms": ["C", "B"], "atoms_that_move_A": [["Si", 2.39]], "Si_at_the_top": {"neighbours_A": {"Mo": [2.37, 2.39], "Si": [2.42, 2.45]}, "next_atom_beyond_those_A": 2.76, "Voronoi_volume_A3": 16.5, "Bader_charge_e": 0.04}, "top_over_its_two_ends_eV": {"r²SCAN": [0.51, 0.68]}, "top_over_the_lowest_form_eV": {"r²SCAN": 0.73}}], "lowest_route_in_any_direction": {"hops_in_a_repeat": 10, "repeat_A": 4.53, "highest_hop": 2, "migration_barrier_eV": {"r²SCAN": 0.73, "PBEsol": 0.74, "RPBE": 0.67}}}], "at_the_boundary": [{"defect": "Ge in place of Si, with one Si vacancy", "searched": {"PET-MAD": {"starts": 96, "forms": 113, "paths": 507}, "r²SCAN": {"forms": 23, "paths": 18, "further_tops_looked_at": 51}}, "forms": [{"form": "A", "Ge": {"height_A": 0.02, "neighbours_A": {"Mo": [2.68, 2.68, 3.06, 3.09, 3.16, 3.19], "Si": [2.82, 2.82, 2.83, 2.83, 3.34]}, "next_atom_beyond_those_A": 3.38, "Voronoi_volume_A3": 18.9, "from_the_nearest_Si_site_A": 1.11, "Bader_charge_e": -0.21}, "emptiest_Si_site_before_it_was_emptied": {"height_A": 1.13, "neighbours_A": {"Si": [2.26, 2.43, 2.61, 2.61, 2.98, 2.98], "Mo": [2.44, 2.56, 2.73, 2.73]}, "next_atom_beyond_those_A": 3.59, "Voronoi_volume_A3": 13.9}, "nearest_atom_to_that_site_now_A": 1.15, "Ge_to_that_A": 1.15, "over_the_lowest_form_eV": {"r²SCAN": 0.0}}, {"form": "B", "Ge": {"height_A": 1.3, "neighbours_A": {"Mo": [2.63, 2.64, 2.67, 2.78, 2.8], "Si": [2.66, 2.66, 2.68, 2.7]}, "next_atom_beyond_those_A": 3.16, "Voronoi_volume_A3": 15.9, "from_the_nearest_Si_site_A": 0.14, "Bader_charge_e": -0.27}, "emptiest_Si_site_before_it_was_emptied": {"height_A": 1.13, "neighbours_A": {"Si": [2.26, 2.43, 2.61, 2.61, 2.98, 2.98], "Mo": [2.44, 2.56, 2.73, 2.73]}, "next_atom_beyond_those_A": 3.59, "Voronoi_volume_A3": 13.9}, "nearest_atom_to_that_site_now_A": 1.74, "Ge_to_that_A": 2.47, "over_the_lowest_form_eV": {"r²SCAN": 0.34}}, {"form": "C", "Ge": {"height_A": 2.65, "neighbours_A": {"Mo": [2.59, 2.66, 2.67, 2.71, 2.72], "Si": [2.6, 2.61, 2.65, 2.73, 2.74, 2.96, 3.23, 3.32]}, "next_atom_beyond_those_A": 4.03, "Voronoi_volume_A3": 14.3, "from_the_nearest_Si_site_A": 0.11, "Bader_charge_e": -0.25}, "emptiest_Si_site_before_it_was_emptied": {"height_A": 1.13, "neighbours_A": {"Si": [2.26, 2.43, 2.61, 2.61, 2.98, 2.98], "Mo": [2.44, 2.56, 2.73, 2.73]}, "next_atom_beyond_those_A": 3.59, "Voronoi_volume_A3": 13.9}, "nearest_atom_to_that_site_now_A": 1.71, "Ge_to_that_A": 2.88, "over_the_lowest_form_eV": {"r²SCAN": 0.54}}, {"form": "D", "Ge": {"height_A": 2.72, "neighbours_A": {"Mo": [2.61, 2.61, 2.65, 2.65, 2.76], "Si": [2.66, 2.68, 2.68, 2.69, 2.75, 2.96, 2.98, 3.21, 3.23]}, "next_atom_beyond_those_A": 4.06, "Voronoi_volume_A3": 14.0, "from_the_nearest_Si_site_A": 0.03, "Bader_charge_e": -0.19}, "emptiest_Si_site_before_it_was_emptied": {"height_A": 1.13, "neighbours_A": {"Si": [2.26, 2.43, 2.61, 2.61, 2.98, 2.98], "Mo": [2.44, 2.56, 2.73, 2.73]}, "next_atom_beyond_those_A": 3.59, "Voronoi_volume_A3": 13.9}, "nearest_atom_to_that_site_now_A": 1.71, "Ge_to_that_A": 4.43, "over_the_lowest_form_eV": {"r²SCAN": 0.56}}, {"form": "E", "Ge": {"height_A": 1.11, "neighbours_A": {"Si": [2.29, 2.45, 2.66, 2.66, 2.98, 2.98], "Mo": [2.49, 2.58, 2.66, 2.66]}, "next_atom_beyond_those_A": 3.58, "Voronoi_volume_A3": 14.2, "from_the_nearest_Si_site_A": 0.03, "Bader_charge_e": -0.42}, "emptiest_Si_site_before_it_was_emptied": {"height_A": 1.13, "neighbours_A": {"Si": [2.26, 2.43, 2.61, 2.61, 2.98, 2.98], "Mo": [2.44, 2.56, 2.73, 2.73]}, "next_atom_beyond_those_A": 3.59, "Voronoi_volume_A3": 13.9}, "nearest_atom_to_that_site_now_A": 1.7, "Ge_to_that_A": 5.05, "over_the_lowest_form_eV": {"r²SCAN": 0.62}}, {"form": "F", "Ge": {"height_A": 2.68, "neighbours_A": {"Mo": [2.59, 2.64, 2.66, 2.68, 2.72], "Si": [2.62, 2.69, 2.71, 2.71, 2.72, 2.96, 3.21]}, "next_atom_beyond_those_A": 3.28, "Voronoi_volume_A3": 14.2, "from_the_nearest_Si_site_A": 0.08, "Bader_charge_e": -0.21}, "emptiest_Si_site_before_it_was_emptied": {"height_A": 1.13, "neighbours_A": {"Si": [2.26, 2.43, 2.61, 2.61, 2.98, 2.98], "Mo": [2.44, 2.56, 2.73, 2.73]}, "next_atom_beyond_those_A": 3.59, "Voronoi_volume_A3": 13.9}, "nearest_atom_to_that_site_now_A": 1.62, "Ge_to_that_A": 4.44, "host_atoms_well_off_their_sites": 2, "over_the_lowest_form_eV": {"r²SCAN": 0.77}}, {"form": "G", "Ge": {"height_A": 1.38, "neighbours_A": {"Si": [2.41, 2.55, 2.66, 2.67], "Mo": [2.58, 2.68, 2.7, 2.72, 2.82]}, "next_atom_beyond_those_A": 3.25, "Voronoi_volume_A3": 15.3, "from_the_nearest_Si_site_A": 0.18, "Bader_charge_e": -0.33}, "emptiest_Si_site_before_it_was_emptied": {"height_A": 1.34, "neighbours_A": {"Si": [2.59, 2.61, 2.61, 2.69, 2.73], "Mo": [2.59, 2.64, 2.64, 2.66, 2.75]}, "next_atom_beyond_those_A": 3.39, "Voronoi_volume_A3": 14.5}, "nearest_atom_to_that_site_now_A": 2.18, "Ge_to_that_A": 2.73, "host_atoms_well_off_their_sites": 2, "over_the_lowest_form_eV": {"r²SCAN": 1.51}}, {"form": "H", "Ge": {"height_A": 1.16, "neighbours_A": {"Si": [2.31, 2.43, 2.53, 2.78, 3.07], "Mo": [2.46, 2.59, 2.68, 2.9]}, "next_atom_beyond_those_A": 3.53, "Voronoi_volume_A3": 15.0, "from_the_nearest_Si_site_A": 0.17, "Bader_charge_e": -0.43}, "emptiest_Si_site_before_it_was_emptied": {"height_A": 2.75, "neighbours_A": {"Si": [2.59, 2.65, 2.65, 2.67, 2.73, 2.98, 2.98, 3.23, 3.23], "Mo": [2.59, 2.59, 2.63, 2.63, 2.75]}, "next_atom_beyond_those_A": 4.11, "Voronoi_volume_A3": 13.7}, "nearest_atom_to_that_site_now_A": 2.47, "Ge_to_that_A": 2.82, "over_the_lowest_form_eV": {"r²SCAN": 1.72}}], "main_hops": [{"hop": 1, "between_forms": ["G", "one that isn't listed"], "atoms_that_move_A": [["Si", 2.32], ["Si", 1.01]], "Si_at_the_top": {"height_A": 1.29, "neighbours_A": {"Si": [2.35, 2.4, 2.51], "Mo": [2.46, 2.47, 2.61]}, "next_atom_beyond_those_A": 3.03, "Voronoi_volume_A3": 16.2, "Bader_charge_e": -0.19}, "top_over_the_lowest_form_eV": {"r²SCAN": 1.54}}, {"hop": 2, "between_forms": ["one that isn't listed", "B"], "atoms_that_move_A": [["Si", 1.79], ["Si", 1.47]], "Si_at_the_top": {"height_A": 0.61, "neighbours_A": {"Si": [2.31, 2.42, 2.51], "Mo": [2.38, 2.6, 2.64]}, "next_atom_beyond_those_A": 3.07, "Voronoi_volume_A3": 15.6, "Bader_charge_e": -0.12}, "top_over_the_lowest_form_eV": {"r²SCAN": 1.56}}, {"hop": 3, "between_forms": ["A", "E"], "atoms_that_move_A": [["Si", 2.56], ["Si", 2.55], ["Ge", 1.09]], "Ge_at_the_top": {"height_A": 0.84, "neighbours_A": {"Si": [2.48, 2.63, 2.64, 2.74], "Mo": [2.56, 2.56, 2.67, 2.73]}, "next_atom_beyond_those_A": 3.06, "Voronoi_volume_A3": 15.7, "Bader_charge_e": -0.25}, "top_over_its_two_ends_eV": {"r²SCAN": [1.56, 0.94]}, "top_over_the_lowest_form_eV": {"r²SCAN": 1.56}}, {"hop": 4, "between_forms": ["G", "B"], "atoms_that_move_A": [["Si", 2.17], ["Si", 0.97]], "Si_at_the_top": {"height_A": 0.4, "neighbours_A": {"Ge": [2.33], "Si": [2.33], "Mo": [2.43, 2.6, 2.73, 2.97]}, "next_atom_beyond_those_A": 3.29, "Voronoi_volume_A3": 17.2, "Bader_charge_e": -0.1}, "top_over_its_two_ends_eV": {"r²SCAN": [0.1, 1.27]}, "top_over_the_lowest_form_eV": {"r²SCAN": 1.61}}, {"hop": 5, "between_forms": ["H", "C"], "atoms_that_move_A": [["Ge", 2.72]], "Ge_at_the_top": {"height_A": 1.88, "neighbours_A": {"Si": [2.24, 2.24, 2.85], "Mo": [2.5, 2.54, 2.72, 2.82]}, "next_atom_beyond_those_A": 3.26, "Voronoi_volume_A3": 16.1, "Bader_charge_e": -0.94}, "top_over_its_two_ends_eV": {"r²SCAN": [0.53, 1.7]}, "top_over_the_lowest_form_eV": {"r²SCAN": 2.25}}, {"hop": 6, "between_forms": ["one that isn't listed", "one that isn't listed"], "atoms_that_move_A": [["Si", 2.74]], "Si_at_the_top": {"height_A": 1.92, "neighbours_A": {"Si": [2.2, 2.21, 2.85], "Mo": [2.47, 2.49, 2.72, 2.76]}, "next_atom_beyond_those_A": 3.21, "Voronoi_volume_A3": 15.5}, "top_over_the_lowest_form_eV": {"r²SCAN": 2.28}}, {"hop": 7, "between_forms": ["one that isn't listed", "one that isn't listed"], "atoms_that_move_A": [["Si", 2.27]], "Si_at_the_top": {"height_A": 2.07, "neighbours_A": {"Mo": [2.39, 2.39, 2.46, 2.48]}, "next_atom_beyond_those_A": 3.13, "Voronoi_volume_A3": 17.8, "Bader_charge_e": -0.09}, "top_over_the_lowest_form_eV": {"r²SCAN": 2.28}}, {"hop": 8, "between_forms": ["F", "D"], "atoms_that_move_A": [["Si", 1.69], ["Si", 1.58]], "Si_at_the_top": {"height_A": 0.54, "neighbours_A": {"Si": [2.17, 2.27], "Mo": [2.34]}, "next_atom_beyond_those_A": 2.64, "Voronoi_volume_A3": 15.0, "Bader_charge_e": -0.46}, "top_over_its_two_ends_eV": {"r²SCAN": [1.53, 1.74]}, "top_over_the_lowest_form_eV": {"r²SCAN": 2.3}}], "lowest_route_along_[1-10]": {"hops_in_a_repeat": 8, "repeat_A": {"[1-10]": 4.53, "[11-1]": 0.0}, "highest_hop": 4, "migration_barrier_eV": {"r²SCAN": 1.61, "PBEsol": 1.66, "RPBE": 1.54}}, "lowest_route_along_[11-1]": {"hops_in_a_repeat": 15, "repeat_A": {"[1-10]": 0.0, "[11-1]": 4.52}, "highest_hop": 8, "migration_barrier_eV": {"r²SCAN": 2.3, "PBEsol": 2.43, "RPBE": 2.2}}}], "result": {"in the perfect crystal": {"migration_barrier_eV": {"r²SCAN": 0.73, "PBEsol": 0.74, "RPBE": 0.67}}, "along [1-10]": {"migration_barrier_eV": {"r²SCAN": 1.61, "PBEsol": 1.66, "RPBE": 1.54}}, "along [11-1]": {"migration_barrier_eV": {"r²SCAN": 2.3, "PBEsol": 2.43, "RPBE": 2.2}}, "segregation_energy_eV_negative_if_bound": {"r²SCAN": -1.86, "PBEsol": -1.99, "RPBE": -1.79}, "easiest_top_over_the_lowest_state_in_the_perfect_crystal_eV": {"r²SCAN": -0.25, "PBEsol": -0.33, "RPBE": -0.25}, "easiest_direction_less_the_perfect_crystal_eV": {"r²SCAN": 0.88, "RPBE": 0.87}, "with_the_segregation_energy_counted": {"about": "That difference plus the segregation energy is the change in the activation energy of the flux that this defect carries, while it's dilute and in equilibrium with the perfect crystal. A strongly bound one soon fills its sites, and then gains less. Another defect may carry more.", "easiest_direction_less_the_perfect_crystal_eV": {"r²SCAN": -0.99, "PBEsol": -1.07}}, "log10_rates": {"about": "The common logarithm of (kT/h) exp(−E/kT), per second, with that migration barrier as E. The prefactor is assumed, and entropies and correlation are left out, so it may be off by a few powers of ten. It's for a defect that is already there.", "at_100_C": {"easiest direction": {"r²SCAN": -8.9, "PBEsol": -9.5, "RPBE": -7.9, "spread": 1.6}, "perfect crystal": {"r²SCAN": 3.0, "PBEsol": 2.9, "RPBE": 3.8, "spread": 0.9}}, "at_400_C": {"easiest direction": {"r²SCAN": 1.1, "PBEsol": 0.7, "RPBE": 1.6, "spread": 0.9}, "perfect crystal": {"r²SCAN": 7.7, "PBEsol": 7.6, "RPBE": 8.1, "spread": 0.5}}}}, "structures": {"of": "Ge in place of Si, with one Si vacancy, at the boundary, relaxed in r²SCAN", "cell_A": [[9.056, 0.0, 0.0], [4.528, 9.0347, 0.0], [0.0, 0.0, 28.2001]], "boundary_at_z_A": 14.1, "symbols": "Mo Mo Mo Mo Si Si Si Si Si Si Si Si Si Si Si Si Si Si Si Si Mo Mo Mo Mo Mo Mo Mo Mo Mo Mo Mo Mo Mo Mo Mo Mo Mo Mo Mo Mo Mo Mo Mo Mo Mo Mo Mo Mo Mo Mo Mo Mo Mo Mo Mo Mo Mo Mo Mo Mo Mo Mo Mo Mo Mo Mo Mo Mo Mo Mo Mo Mo Si Si Si Si Si Si Si Si Si Si Si Si Si Si Si Si Si Si Si Si Si Si Si Si Si Si Si Si Si Si Si Si Si Si Si Si Si Si Si Si Si Si Si Si Si Si Si Si Si Si Si Si Si Si Si Si Si Si Si Si Si Si Si Si Si Si Si Si Si Si Si Si Si Si Si Si Si Si Si Si Si Si Si Si Si Si Si Si Si Si Si Si Si Si Ge", "lowest_form_A": [[1.13, 0.52, 0.0], [5.66, 0.52, 0.0], [5.66, 5.03, 0.0], [10.19, 5.03, 0.0], [3.4, 4.01, 1.13], [1.13, 2.73, 1.34], [1.13, 2.73, 26.86], [3.4, 4.01, 27.07], [7.92, 4.01, 1.13], [5.66, 2.73, 1.34], [5.66, 2.73, 26.86], [7.92, 4.01, 27.07], [7.92, 8.53, 1.13], [5.66, 7.25, 1.34], [5.66, 7.25, 26.86], [7.92, 8.53, 27.07], [12.45, 8.53, 1.13], [10.19, 7.25, 1.34], [10.19, 7.25, 26.86], [12.45, 8.53, 27.07], [3.4, 1.69, 2.21], [1.13, 2.82, 4.11], [3.4, 3.95, 6.11], [1.13, 0.56, 8.06], [3.4, 1.69, 10.03], [1.13, 2.82, 11.97], [3.39, 3.97, 14.1], [1.13, 2.82, 16.23], [3.4, 1.69, 18.17], [1.13, 0.56, 20.14], [3.4, 3.95, 22.09], [1.13, 2.82, 24.09], [3.4, 1.69, 25.99], [7.92, 1.69, 2.21], [5.66, 2.82, 4.1], [7.92, 3.95, 6.11], [5.66, 0.56, 8.03], [7.92, 1.69, 10.03], [5.66, 2.8, 11.9], [7.93, 3.97, 14.1], [5.66, 2.8, 16.3], [7.92, 1.69, 18.17], [5.66, 0.56, 20.17], [7.92, 3.95, 22.09], [5.66, 2.82, 24.1], [7.92, 1.69, 25.99], [7.92, 6.21, 2.21], [5.66, 7.34, 4.11], [7.92, 8.47, 6.11], [5.66, 5.08, 8.04], [7.93, 6.2, 10.02], [5.66, 7.3, 11.95], [8.07, 8.46, 14.1], [5.66, 7.29, 16.25], [7.93, 6.2, 18.18], [5.66, 5.08, 20.17], [7.92, 8.47, 22.09], [5.66, 7.34, 24.1], [7.92, 6.21, 25.99], [12.45, 6.21, 2.21], [10.19, 7.34, 4.1], [12.45, 8.47, 6.11], [10.19, 5.07, 8.03], [12.45, 6.2, 10.02], [10.19, 7.31, 11.9], [12.3, 8.46, 14.1], [10.19, 7.31, 16.3], [12.45, 6.2, 18.18], [10.19, 5.08, 20.17], [12.45, 8.47, 22.09], [10.19, 7.34, 24.1], [12.45, 6.21, 25.99], [1.13, 0.56, 2.76], [3.4, 3.95, 3.57], [3.4, 1.7, 4.76], [1.13, 0.55, 5.45], [1.13, 2.82, 6.74], [3.39, 1.68, 7.43], [3.39, 3.95, 8.72], [1.13, 2.79, 9.42], [1.13, 0.56, 10.74], [3.4, 3.94, 11.39], [3.36, 1.73, 12.78], [3.36, 1.72, 15.42], [3.4, 3.94, 16.81], [1.13, 0.56, 17.46], [1.13, 2.79, 18.78], [3.39, 3.95, 19.48], [3.39, 1.68, 20.77], [1.13, 2.82, 21.46], [1.13, 0.55, 22.75], [3.4, 1.7, 23.44], [3.4, 3.96, 24.63], [1.13, 0.56, 25.44], [5.66, 0.56, 2.76], [7.92, 3.95, 3.57], [7.92, 1.7, 4.76], [5.66, 0.55, 5.43], [5.66, 2.83, 6.73], [7.92, 1.68, 7.43], [7.93, 3.95, 8.72], [5.66, 2.81, 9.39], [5.66, 0.54, 10.57], [7.92, 3.94, 11.39], [7.95, 1.73, 12.78], [5.66, 0.48, 12.97], [5.66, 0.48, 15.23], [7.96, 1.73, 15.42], [7.92, 3.94, 16.81], [5.66, 0.54, 17.63], [5.66, 2.81, 18.81], [7.93, 3.95, 19.48], [7.92, 1.68, 20.77], [5.66, 2.83, 21.47], [5.66, 0.55, 22.77], [7.92, 1.7, 23.44], [7.92, 3.96, 24.63], [5.66, 0.56, 25.44], [5.66, 5.08, 2.76], [7.92, 8.47, 3.57], [7.92, 6.22, 4.76], [5.66, 5.07, 5.44], [5.66, 7.35, 6.74], [7.92, 6.2, 7.42], [7.92, 8.48, 8.74], [5.66, 7.34, 9.41], [5.66, 5.1, 10.59], [7.89, 8.48, 11.44], [7.93, 6.28, 12.78], [5.66, 4.99, 12.98], [5.66, 4.99, 15.22], [7.93, 6.28, 15.42], [7.89, 8.48, 16.76], [5.66, 5.1, 17.61], [5.66, 7.34, 18.79], [7.92, 8.48, 19.45], [7.92, 6.2, 20.78], [5.66, 7.35, 21.46], [5.66, 5.07, 22.76], [7.92, 6.22, 23.44], [7.92, 8.47, 24.63], [5.66, 5.08, 25.44], [10.19, 5.08, 2.76], [12.45, 8.47, 3.57], [12.45, 6.22, 4.76], [10.19, 5.07, 5.44], [10.19, 7.34, 6.73], [12.45, 6.2, 7.42], [12.46, 8.48, 8.74], [10.19, 7.32, 9.38], [10.19, 5.05, 10.57], [12.48, 8.48, 11.44], [12.45, 6.28, 12.78], [10.19, 5.01, 12.98], [10.19, 5.01, 15.23], [12.45, 6.28, 15.42], [12.48, 8.48, 16.76], [10.19, 5.05, 17.63], [10.19, 7.32, 18.82], [12.46, 8.48, 19.45], [12.45, 6.2, 20.78], [10.19, 7.34, 21.47], [10.19, 5.07, 22.76], [12.45, 6.22, 23.44], [12.45, 8.47, 24.63], [10.19, 5.08, 25.44], [1.13, 0.6, 14.08]], "top_of_the_easiest_route_A": [[1.13, 0.52, 0.0], [5.66, 0.52, 0.0], [5.66, 5.03, 0.0], [10.19, 5.03, 0.0], [3.4, 4.01, 1.13], [1.13, 2.73, 1.34], [1.13, 2.73, 26.86], [3.4, 4.01, 27.07], [7.92, 4.01, 1.13], [5.66, 2.73, 1.34], [5.66, 2.73, 26.86], [7.92, 4.01, 27.07], [7.92, 8.53, 1.13], [5.66, 7.25, 1.34], [5.66, 7.25, 26.86], [7.92, 8.53, 27.07], [12.45, 8.53, 1.13], [10.19, 7.25, 1.34], [10.19, 7.25, 26.86], [12.45, 8.53, 27.07], [3.39, 1.69, 2.2], [1.13, 2.81, 4.09], [3.39, 3.94, 6.09], [1.13, 0.54, 8.01], [3.38, 1.67, 10.0], [1.09, 2.79, 11.88], [3.47, 3.98, 14.08], [1.08, 2.83, 16.33], [3.4, 1.7, 18.26], [1.13, 0.56, 20.19], [3.4, 3.96, 22.12], [1.14, 2.82, 24.11], [3.4, 1.7, 26.0], [7.92, 1.69, 2.2], [5.66, 2.81, 4.1], [7.92, 3.94, 6.09], [5.65, 0.54, 8.04], [7.91, 1.66, 10.02], [5.66, 2.83, 11.94], [7.92, 3.95, 14.1], [5.73, 2.89, 16.32], [7.93, 1.68, 18.2], [5.68, 0.56, 20.16], [7.93, 3.96, 22.11], [5.66, 2.82, 24.11], [7.93, 1.7, 26.0], [7.92, 6.21, 2.2], [5.66, 7.33, 4.09], [7.92, 8.46, 6.09], [5.65, 5.06, 8.02], [7.92, 6.18, 10.0], [5.66, 7.29, 11.88], [7.84, 8.39, 14.08], [5.67, 7.32, 16.3], [7.94, 6.22, 18.19], [5.67, 5.09, 20.2], [7.93, 8.48, 22.11], [5.66, 7.34, 24.11], [7.93, 6.21, 26.0], [12.45, 6.21, 2.2], [10.18, 7.33, 4.1], [12.45, 8.46, 6.1], [10.18, 5.06, 8.02], [12.45, 6.18, 10.01], [10.19, 7.28, 11.92], [12.64, 8.39, 14.11], [10.21, 7.3, 16.25], [12.46, 6.2, 18.19], [10.19, 5.09, 20.19], [12.46, 8.48, 22.11], [10.19, 7.34, 24.11], [12.45, 6.21, 26.0], [1.13, 0.55, 2.75], [3.39, 3.95, 3.56], [3.39, 1.69, 4.75], [1.13, 0.54, 5.42], [1.13, 2.82, 6.71], [3.39, 1.66, 7.4], [3.39, 3.94, 8.7], [1.12, 2.79, 9.36], [1.11, 0.52, 10.56], [3.38, 3.95, 11.35], [4.65, 1.7, 14.5], [1.05, 0.44, 12.99], [1.32, 0.53, 15.27], [3.38, 3.85, 16.81], [1.16, 0.57, 17.63], [1.14, 2.82, 18.84], [3.4, 3.97, 19.48], [3.4, 1.7, 20.78], [1.14, 2.84, 21.48], [1.14, 0.56, 22.78], [3.4, 1.7, 23.45], [3.4, 3.96, 24.64], [1.13, 0.56, 25.44], [5.66, 0.55, 2.76], [7.92, 3.95, 3.56], [7.92, 1.69, 4.75], [5.66, 0.54, 5.44], [5.66, 2.81, 6.72], [7.92, 1.66, 7.42], [7.91, 3.94, 8.71], [5.65, 2.77, 9.39], [5.66, 0.55, 10.74], [7.9, 3.92, 11.38], [7.82, 1.69, 12.82], [5.75, -0.3, 14.0], [7.91, 1.71, 15.45], [7.95, 3.95, 16.85], [5.64, 0.6, 17.44], [5.67, 2.8, 18.84], [7.93, 3.97, 19.49], [7.93, 1.69, 20.79], [5.67, 2.83, 21.48], [5.66, 0.56, 22.76], [7.93, 1.7, 23.45], [7.93, 3.96, 24.64], [5.66, 0.56, 25.44], [5.66, 5.07, 2.75], [7.92, 8.46, 3.56], [7.92, 6.21, 4.75], [5.66, 5.06, 5.42], [5.65, 7.33, 6.71], [7.92, 6.18, 7.41], [7.92, 8.46, 8.71], [5.65, 7.3, 9.36], [5.66, 5.03, 10.56], [7.94, 8.4, 11.36], [7.91, 6.24, 12.77], [5.68, 5.0, 12.98], [5.69, 5.03, 15.24], [7.93, 6.26, 15.46], [7.96, 8.53, 16.76], [5.66, 5.07, 17.66], [5.67, 7.34, 18.83], [7.94, 8.48, 19.48], [7.93, 6.21, 20.79], [5.67, 7.35, 21.48], [5.66, 5.08, 22.78], [7.93, 6.22, 23.45], [7.93, 8.48, 24.64], [5.66, 5.08, 25.44], [10.19, 5.07, 2.75], [12.45, 8.47, 3.56], [12.45, 6.21, 4.75], [10.18, 5.06, 5.42], [10.18, 7.34, 6.72], [12.44, 6.19, 7.41], [12.44, 8.46, 8.72], [10.18, 7.33, 9.38], [10.17, 5.06, 10.57], [12.43, 8.44, 11.4], [12.49, 6.23, 12.77], [10.19, 4.97, 12.98], [10.23, 4.99, 15.24], [12.5, 6.24, 15.47], [12.45, 8.48, 16.79], [10.2, 5.09, 17.63], [10.2, 7.37, 18.79], [12.45, 8.48, 19.47], [12.46, 6.21, 20.79], [10.19, 7.36, 21.47], [10.19, 5.08, 22.78], [12.46, 6.22, 23.45], [12.45, 8.48, 24.64], [10.19, 5.08, 25.44], [3.26, 1.68, 12.63]]}, "run_times": ["search for forms and paths on the learned potential PET-MAD (167 atoms): 3,862 s on 16 vCPUs (AMD EPYC).", "r²SCAN relaxations of forms, paths and saddles in the DFT code, 16 runs (167 atoms): 36 to 201 s each on one H100.", "force constants on the learned potential PET-MAD, from which DFT's optimiser starts, 12 runs (167 atoms): 46 to 307 s each on 8 vCPUs (AMD EPYC, Intel Xeon).", "search for forms and paths on the learned potential PET-MAD, 13 runs (80 to 167 atoms): 2 to 1,755 s each on 8 vCPUs (AMD EPYC, Intel Xeon).", "r²SCAN single point, with a search for lower electronic states, in the DFT code, 16 runs (167 atoms): 42 to 72 s each on one H100.", "PBEsol stresses of the perfect crystal, for its lattice, in the DFT code (3 atoms): 20 s on 16 vCPUs (AMD EPYC).", "PBEsol single point, with a search for lower electronic states, in the DFT code, 5 runs (167 atoms): 19 to 27 s each on one H100.", "RPBE stresses of the perfect crystal, for its lattice, in the DFT code (3 atoms): 19 s on 16 vCPUs (AMD EPYC).", "RPBE single point, with a search for lower electronic states, in the DFT code, 5 runs (167 atoms): 21 to 26 s each on one H100.", "r²SCAN single point, with a search for lower electronic states, in the DFT code (168 atoms): 41 s on one H200.", "PBEsol single point, with a search for lower electronic states, in the DFT code (168 atoms): 19 s on one H200.", "RPBE single point, with a search for lower electronic states, in the DFT code (168 atoms): 21 s on one H200.", "r²SCAN relaxations of forms, paths and saddles in the DFT code, 4 runs (80 atoms): 213 to 479 s each on 8 vCPUs (AMD EPYC 9755).", "r²SCAN single point, with a search for lower electronic states, in the DFT code, 6 runs (80 to 81 atoms): 231 to 445 s each on 8 vCPUs (AMD EPYC, AMD EPYC 9755).", "PBEsol single point, with a search for lower electronic states, in the DFT code, 4 runs (80 to 81 atoms): 78 to 158 s each on 8 vCPUs (AMD EPYC, AMD EPYC 9755).", "RPBE single point, with a search for lower electronic states, in the DFT code, 4 runs (80 to 81 atoms): 99 to 139 s each on 8 vCPUs (AMD EPYC, AMD EPYC 9755)."]}